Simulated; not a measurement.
{"formula": "Mn2O3", "space_group": "Pbca", "property": "relaxed structure and ground state", "method": {"name": "BLYP", "program": "dft", "in_general": "The crystal is relaxed with density functional theory in a plane-wave PAW code, using BLYP, a GGA functional, with spin. DFT starts from a learned potential's guess (PET-MAD or PET-OMat) where that lies near the starting structure, and from the starting structure too where the guess goes far. A few collinear magnetic orders are tried wherever a moment survives, and the relaxation keeps the starting symmetry unless such an order lowers it. All this is at 0 K, for perfectly ordered crystals, without zero-point energy, spin–orbit coupling, a Hubbard U or long-range dispersion forces."}, "structure": {"cell": {"a": 9.596, "b": 9.616, "c": 9.491}, "sites": [["Mn", "4a", 0, 0, 0], ["Mn", "4b", 0, 0, 0.5], ["Mn", "8c", 0.0132, 0.2441, 0.2196], ["Mn", "8c", 0.2145, 0.0073, 0.7514], ["Mn", "8c", 0.2393, 0.7154, 0.0089], ["O", "8c", 0.0715, 0.6231, 0.1485], ["O", "8c", 0.0841, 0.126, 0.8578], ["O", "8c", 0.1158, 0.6483, 0.4206], ["O", "8c", 0.1378, 0.1496, 0.5909], ["O", "8c", 0.1447, 0.5812, 0.8793], ["O", "8c", 0.1597, 0.0874, 0.1394]], "relaxed_in": "BLYP", "starting_structure": "a measured one from the Crystallography Open Database", "before_relaxation": {"space_group": "Pbca", "cell": {"a": 9.405, "b": 9.423, "c": 9.416}, "sites": [["Mn", "4a", 0, 0, 0], ["Mn", "4b", 0, 0, 0.5], ["Mn", "8c", 0.0059, 0.2475, 0.2152], ["Mn", "8c", 0.2147, 0.0013, 0.753], ["Mn", "8c", 0.2456, 0.7149, 0.0046], ["O", "8c", 0.0805, 0.6276, 0.1492], ["O", "8c", 0.0851, 0.1299, 0.8557], ["O", "8c", 0.1241, 0.6469, 0.4196], ["O", "8c", 0.1343, 0.1471, 0.5869], ["O", "8c", 0.1443, 0.5824, 0.8745], ["O", "8c", 0.1503, 0.0847, 0.133]]}}, "values": {"volume_Å3_per_atom": 10.95, "density_g_per_cm3": 4.79, "formation_energy_eV_per_atom": -1.779, "band_gap_eV": 0.26, "least_direct_gap_eV": 0.29, "magnetic_order": "antiferromagnetic", "net_spin_moment_μB_per_formula_unit": 0.0, "largest_atomic_spin_moment_μB": 3.2}, "measured": ["Measured at an unlisted temperature: a = 9.405 Å, b = 9.423 Å and c = 9.416 Å (Geller, Acta Crystallographica B, 1971; COD 9007520). The relaxed volume is 5.0% larger. In the measured cell, the relaxed fractional coordinates put every atom within 0.11 Å of its measured place."], "notes_on_the_results": {"notes": ["Relaxed Mn₂O₃: space group Pbca, 80 atoms in the primitive cell, 10.95 Å³ per atom, 4.79 g/cm³", "Neighbours: Mn1 and Mn2 have 6 O at 1.96 to 2.19 Å [MnO₆ octahedron, uneven bonds, angles 83 to 97°]. Mn3 and Mn4 have 6 O at 1.85 to 2.45 Å. Mn5 has 6 O (4 at 1.92 to 2.00 and 2 at 2.27 to 2.38 Å). O1, O4 and O6 have 4 Mn at 1.85 to 2.27 Å. O2, O3 and O5 have 4 Mn (3 at 1.93 to 2.04 and 1 at 2.38 to 2.45 Å). The shortest Mn–Mn distance is 3.09 Å.", "Formation energy: −1.779 eV per atom, from α-Mn (space group I-43m, taken as ferrimagnetic, unlike the real metal) and O₂ molecules.", "Magnetism: antiferromagnetic, with no net moment. Spins are opposed in all of the Mn3–Mn4 pairs at 3.09 Å and in none of the Mn2–Mn5 pairs at 3.09 Å. The moments within atomic spheres, whose radii are about 0.4 of each atom's shortest bond and so grow with it, are Mn2 ±3.11, Mn1 ±3.20, Mn4 ±2.97, Mn5 ±3.18, Mn3 ±3.06, O6 ±0.07, O5 ±0.08, O1 ±0.03, O3 ±0.07 μB.", "This is the lowest state found from 106 collinear starts. On one structure close to the final one, rougher runs with fewer k-points give the states these energies in meV per Mn, by the share of pairs that are opposed: this order (all of Mn3–Mn4 at 3.09 Å, none of Mn2–Mn5 at 3.09 Å, none of Mn3–Mn5 at 3.12 Å, none of Mn1–Mn4 at 3.13 Å, all of Mn2–Mn3 at 3.55 Å, none of Mn1–Mn5 at 3.57 Å and all of Mn1–Mn3 at 3.63 Å), −69; half of Mn3–Mn4 at 3.09 Å, none of Mn2–Mn5 at 3.09 Å, half of Mn3–Mn5 at 3.12 Å, half of Mn1–Mn4 at 3.13 Å, all of Mn2–Mn3 at 3.55 Å, none of Mn1–Mn5 at 3.57 Å and all of Mn1–Mn3 at 3.63 Å, −62; all of Mn3–Mn4 at 3.09 Å, none of Mn2–Mn5 at 3.09 Å, none of Mn3–Mn5 at 3.12 Å, all of Mn1–Mn4 at 3.13 Å, none of Mn2–Mn3 at 3.55 Å, none of Mn1–Mn5 at 3.57 Å and none of Mn1–Mn3 at 3.63 Å, −52; parallel, 0. With each relaxed and with the full k-points, this state lies 51 meV per Mn below parallel spins. The list leaves out further states, from −50 up.", "Band gap (BLYP): 0.26 eV, indirect, from a point near k = (0.33, 0, 0.5) to Γ. The least direct gap is 0.29 eV, at a point near k = (0.29, 0.04, 0.04). Here k is in the reciprocal axes of the conventional cell."]}, "run_times": {"this_calculation": ["The learned potential PET-OMat, first guess at the structure, which DFT may not use (80 atoms): 12 s on 4 vCPUs (Intel Xeon).", "BLYP single point, 122 runs (spin-polarised): from 19 s to 4.6 min (both of those: 80 atoms, 3×3×3 k-mesh, light settings) on 16 vCPUs, summing to 2.2 h.", "BLYP relaxation, 12 runs (80 atoms, spin-polarised): from 2.2 min (108 k-points, 2 steps) to 20 min (54 k-points, 9 steps) on 16 vCPUs, summing to 77 min.", "BLYP single point with band energies, 2 runs (80 atoms, 54 k-points, spin-polarised): 72 s (bands at 24 k-points) and 5.0 min (bands at 47 k-points) on 16 vCPUs.", "Together these used 58 vCPU-hours."]}}